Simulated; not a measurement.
{"formula": "TlFe(SO4)2", "space_group": "R-3", "property": "magnetocrystalline anisotropy and orbital moments", "method": {"name": "r²SCAN with spin–orbit coupling, in the projected form, by second variation", "program": "dft", "known_error": "On insulators with first-row d³ or high-spin d⁵ ions in our tests, it missed the measured anisotropy by up to 0.35 meV per magnetic atom. On eight of those in the DFT code, second variation missed by up to 0.13 meV, which was half of that crystal's measured value, and gave the wrong sign for one with a tiny anisotropy. r²SCAN has no unique form for spins that can tilt. On 60 random magnets with small cells, in the DFT code but with older PAW data and coarser k-meshes, the spin–orbit part in its multicollinear form, which we trust less, differed from the projected form's by a median of 21%, and had the other sign for 6. In the projected form, second variation came within 10% of self-consistent runs for 56 of the 58 of those that had both."}, "notes": ["These values belong to the calculated collinear order, which may well not be the real one, and another order would have others.", "The anisotropy is for 0 K, and includes the dipolar energy. We haven't tested the orbital moments against measurements.", "An element's sites are numbered as they come in the structure.", "The remaining notes are on the crystal's structure and ground state.", "In our tests on oxides, the gap in r²SCAN with a U missed measured ones by 0.5 eV on average, and was about as often too wide as too narrow.", "r²SCAN+U can choose the wrong magnetic order, or give one to a crystal that really has none."], "structure": {"cell": {"a": 4.849, "c": 24.737}, "sites": [["Tl", "3a", 0, 0, 0], ["Fe", "3b", 0, 0, 0.5], ["S", "6c", 0, 0, 0.2347], ["O", "6c", 0, 0, 0.2935], ["O", "18f", 0.0287, 0.3972, 0.8811]], "relaxed_in": "r²SCAN+U (U = 2.5 eV on Fe)", "starting_structure": "a calculated one from the Alexandria database"}, "values": {"anisotropy_constant_MJ_per_m3": 0.055, "anisotropy_energy_meV_per_magnetic_atom": 0.058, "easy_axis": "[0.02 1 −0.01]", "hard_axis": "[1 0.58 0.36]", "direction_is_clear_of_the_known_error": false, "orbital_moments_μB": {"spins along [0.02 1 −0.01]": {"Fe": 0.015}, "spins along [1 0.46 −0.08]": {"Fe": 0.015}}}, "ground_state": {"method": "r²SCAN+U", "program": "dft", "energy_above_hull_meV_per_atom": 0, "magnetic_order": "antiferromagnetic"}, "notes_on_the_results": {"notes": ["In the calculated order, spins are opposed in 2/3 of the Fe–Fe pairs at 4.85 Å. The real crystal's pattern can be another.", "Spin–orbit coupling is added to the collinear state by second variation. In r²SCAN the spin moments within atomic spheres are Fe ±3.99, O2 ±0.07 μB. This calculation leaves out the U, so its moments and gap differ from the ground state's. Without spin–orbit coupling, and on a rough k-mesh, the gap is about 1.9 eV.", "The easiest direction comes out as [0.02 1 −0.01]. Spins along [1 0.46 −0.08] cost 0.058 meV per magnetic atom more, and along [1 0.58 0.36], the hardest, 0.069. The barrier between the first two is K = 0.055 MJ/m³. In our tests on insulators semilocal functionals have missed by as much as this K, so which direction is easiest is in some doubt. The order has less symmetry than the crystal, and this is for the domain whose spins are reversed by the shortest step along [110] and kept by that along b.", "In meV per magnetic atom, the energy along [1 0.46 −0.08] less that along [0.02 1 −0.01] is made of +0.013 from spin–orbit coupling in second variation and +0.045 from the dipolar fields between the atoms (without a sample's shape). Half the change in each element's spin–orbit energy is Tl −0.001, Fe +0.009, S +0.001, O +0.005. That splits what two elements cause together equally between them, and would add up to the first part if second order were exact.", "Orbital moments are means over a site's atoms, projected on orthogonalised (Löwdin) atomic orbitals, in second variation, and positive where parallel to the atom's spin.", "The dipolar part is summed over the spin density of the run without spin–orbit coupling. It leaves out each atom's field on itself, taking an atom to be all the points that lie nearest to it.", "In its projected form, r²SCAN sees the spin density only along the direction that is being tested, so a tilt of the spins away from that direction has no exchange field.", "The finest k-mesh has 288 points, with a smearing of 0.05 eV. The directions are compared by their free energies at that smearing. The PAW data and the cutoff, of 594 eV, are the defaults of the DFT code."]}, "run_times": {"this_property": ["r²SCAN single point (24 atoms, 36 k-points, spin-polarised): 44 s on 4 vCPUs (Intel Xeon).", "NumPy and SciPy, dipolar sum over the spin density: 26 s on 4 vCPUs (Intel Xeon).", "r²SCAN single point with force-theorem magnetic anisotropy, continued from the converged state, 2 runs (24 atoms, 36 k-points, spin-polarised): 3.4 min and 12 min (288-point k-mesh for the non-self-consistent bands) on 4 vCPUs (Intel Xeon).", "Together these used 68 vCPU-minutes."]}}